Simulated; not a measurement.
{"formula": "WCl5", "space_group": "C2/m", "property": "magnetic ground state among collinear orders", "method": {"name": "r²SCAN+U+rVV10 (U = 3 eV on W)", "program": "dft", "known_error": "On oxides and halides with a U in our tests, it told rightly whether a magnet has a net moment or is an antiferromagnet in 158 of 184, missed measured ordered moments by 0.3 μB on average, and gave an order to 10 of 11 that really have none. Its competing phases and elements may have used any of our builds. Put on one zero, their energies agreed within 0.13 meV per atom in nine of ten, but about one magnetic run in fifty ended in another state."}, "notes": ["The moments are spins alone, and a site's is that within a sphere whose radius is about 0.4 of its atom's shortest bond. That holds only a third to three quarters of a 4d or 5d ion's spin.", "A label such as W1 counts that element's sites, in the structure's order.", "The values with spin–orbit coupling rest on a further run, with no atom moved and the spins started along c. All the others leave it out.", "The magnetic orders were compared without spin–orbit coupling, which is strong on W, and can change which is lowest.", "A U can give moments to a compound with one d electron that really has none, as it does the metal SrVO₃, and VO₂, whose ions really pair."], "caution": "Some of these results are doubtful; see the notes after them.", "values": {"magnetic_order": "ferromagnetic", "kind_of_order_is_decided_in_this_method": true, "net_moment_μB_per_formula_unit": 1.0, "magnetisation_T": 0.076, "site_moments_μB": {"W1": 0.62, "W2": 0.62, "Cl4": -0.03, "Cl5": 0.04, "Cl6": -0.03, "Cl7": 0.04, "Cl8": 0.04, "Cl9": -0.03}, "with_spin_orbit": {"sizes_of_spin_moments_μB": {"W": 0.59}, "net_spin_moment_μB_per_formula_unit": 0.96}, "without_it_on_the_same_k_points": {"sizes_of_spin_moments_μB": {"W": 0.62}, "net_spin_moment_μB_per_formula_unit": 1.0}, "list_of_orders": [{"order": "parallel spins", "energy_meV_per_magnetic_atom": 0}, {"order": "spins opposed in none of the W1–W1 pairs at 3.81 Å, none of the W2–W2 pairs at 5.73 Å, all at 5.90 Å and none of the W1–W2 pairs at 6.08 Å", "energy_meV_per_magnetic_atom": 1.0}, {"order": "spins opposed in none of the W1–W1 pairs at 3.81 Å, none of the W2–W2 pairs at 5.73 Å, none at 5.90 Å and all of the W1–W2 pairs at 6.08 Å", "energy_meV_per_magnetic_atom": 1.0}, {"order": "spins opposed in all of the W1–W1 pairs at 3.81 Å, none of the W2–W2 pairs at 5.73 Å, none at 5.90 Å and half of the W1–W2 pairs at 6.08 Å", "energy_meV_per_magnetic_atom": 2.8}]}, "structure": {"cell": {"a": 17.27, "b": 17.712, "c": 6.023, "beta": 95.94}, "sites": [["W", "4g", 0, 0.1076, 0], ["W", "8j", 0.1666, 0.3924, 0.5641], ["Cl", "4i", 0.078, 0, 0.859], ["Cl", "4i", 0.2573, 0, 0.2434], ["Cl", "4i", 0.4096, 0, 0.628], ["Cl", "8j", 0.078, 0.0949, 0.3245], ["Cl", "8j", 0.0787, 0.1943, 0.8591], ["Cl", "8j", 0.0859, 0.4049, 0.836], ["Cl", "8j", 0.0899, 0.3056, 0.37], ["Cl", "8j", 0.2438, 0.3058, 0.7578], ["Cl", "8j", 0.2475, 0.4052, 0.2927]], "relaxed_in": "r²SCAN+U+rVV10 (U = 3 eV on W)", "starting_structure": "a calculated one from the Materials Project"}, "ground_state": {"method": "r²SCAN+U+rVV10", "program": "dft", "energy_above_hull_meV_per_atom": 0}, "notes_on_the_results": {"notes": ["By their coarse meshes of k-points, the list's energies can be several meV off.", "This is the lowest state found from 29 collinear starts. The list's distances and energies, per W, are from rougher runs with fewer k-points, on the structure relaxed from parallel spins. With the full k-points, and relaxed only where that promised a gain, the best other state lies 1.0 meV per W higher. The list leaves out further states, from +1.1 up.", "The electrons with a U may settle in several states, and this is the lowest that a search found in this cell.", "A U works against bonds between atoms of Mo or W, and favours moments in their place. In our tests the U stretched the Mo–Mo pairs of four halides 0.6 to 0.7 Å beyond their measured lengths, which r²SCAN alone missed by 0.2 to 0.3. It stretched two other crystals' by 0.2, and left several as they were. In this crystal, atoms of Mo or W have moments, and their polyhedra share edges or faces. Not all such neighbours really bond. But if these do, their moments, their couplings and the gap may be false, and a form with shorter bonds may be more stable.", "The gap in r²SCAN+U+rVV10 may be too narrow, but a U on Mo or W can also open a gap in a crystal that is really a metal."]}}